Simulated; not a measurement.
{"formula": "Sr3Mg7Pd4", "space_group": "C2/m", "property": "optical response and colour of a metal", "method": {"name": "r²SCAN", "program": "dft", "known_error": "In our tests on 21 metals, its reflectance near 633 nm missed the measured one by 4 percentage points in the median, but by 19 to 28 in copper, TiN and AuAl₂, and in an earlier test by 38 in VN."}, "notes": ["The spectrum is that of independent particles, without local fields or spin–orbit coupling. The free electrons' damping isn't calculated, but taken as 0.1 eV. The transitions between bands are smeared by 0.1 eV, and their lifetimes, which would smooth peaks and dips, are left out.", "A reflectance is a flat surface's at normal incidence, and the colour is that of its mirror reflection in daylight. They and ε are means over polarisations. The film is free-standing and has that mean ε, and the sunlight is AM1.5G. The sphere is far smaller than the wavelength, and a value for a range is a mean over photon energy.", "The lowest plasmon is taken as the first energy at which ε₁ rises through zero with an ε₂ under 2, or under 5 if that zero is sharp. The strongest peak of energy loss can lie far higher."], "values": {"unscreened_plasma_energy_of_free_electrons_eV": 4.09, "least_unscreened_plasma_energy_over_polarisations_eV": 3.63, "polarisation_of_plasmon_and_onset": "in the direction in which the crystal conducts best", "lowest_plasmon_eV": 7.8, "interband_onset_eV": null, "reflectance_percent": {"450 nm": 61, "550 nm": 73, "633 nm": 76, "650 nm": 76}, "permittivity_at_633_nm": {"ε1": -14, "ε2": 10}, "interband_ε2": {"0.5 eV": 101, "0.75 eV": 51, "1 eV": 36, "1.25 eV": 26, "1.5 eV": 18, "2 eV": 9.2, "3 eV": 5.4, "5 eV": 2.4}, "plasmonic_quality_−ε1/ε2_at_633_nm": 1.4, "colour_CIELAB": {"L*": 88, "a*": -1, "b*": 10, "C*": 10}, "sunlight_absorbed_by_an_opaque_piece_percent": 26, "daylight_through_a_10_nm_film_percent": 42, "width_of_hyperbolic_range_eV": 0.0, "absorption_of_a_small_sphere_in_water_um2_per_um3": {"400 to 700 nm": 32, "700 to 1350 nm": 3.8}, "mean_interband_ε2_from_800_to_2500_nm": 40}, "structure": {"cell": {"a": 16.8, "b": 4.471, "c": 10.656, "beta": 124.79}, "sites": [["Sr", "2a", 0, 0, 0], ["Sr", "4i", 0.3064, 0, 0.2939], ["Mg", "2c", 0, 0, 0.5], ["Mg", "4i", 0.1671, 0, 0.4254], ["Mg", "4i", 0.3159, 0, 0.9836], ["Mg", "4i", 0.4891, 0, 0.7121], ["Pd", "4i", 0.107, 0, 0.8194], ["Pd", "4i", 0.3329, 0, 0.7224]], "relaxed_in": "r²SCAN", "starting_structure": "a calculated one from the Alexandria database"}, "ground_state": {"method": "r²SCAN", "program": "dft", "energy_above_hull_meV_per_atom": 33, "magnetic_order": "none"}, "notes_on_the_results": {"notes": ["The free electrons' plasma energy is 4.09 eV (4.5 along b, 4.1 nearly perpendicular to the bc plane and 3.6 at 7° from c). The plasmon is given for light polarised in the direction in which the crystal conducts best. With the transitions between bands, the lowest plasmon lies at 7.80 eV, where that polarisation's ε₁ rises through zero and ε₂, with the free electrons' part, is 1.5.", "For light polarised in the direction in which the crystal conducts best, the ε₂ of the transitions between bands is already over 1 at 0.3 eV, the lowest energy that is looked at, so no onset is given. A clear window, in which it stays under 1 just above the plasmon, is looked for only where the plasmon lies under 5 eV.", "At 633 nm, depending on the polarisation, the reflectance runs from 72 to 80%, a contrast of 8 points.", "The absorption of a small sphere of it in water has no strong, clear peak between 0.5 and 5 eV, but rises to 154 μm² per μm³ by 5 eV. The sphere's plasmon needs ε₁ near −3.5 and a small ε₂.", "From 6.94 eV to 7.38 eV, ε₁ is negative for one polarisation and positive for another, and that is the widest of several such stretches. But to count as hyperbolic it has to be larger in size than ε₂ in both, and no such range is 0.05 eV wide. Within that stretch it comes nearest at 7.24 eV, where ε is −0.30 + 1.6i at 49° from c and 0.09 + 1.8i at 14° from a."]}, "run_times": {"this_property": ["r²SCAN single point with independent-particle optics (14 atoms, 200 k-points, 100-point k-mesh for the optics, 215 bands, k·p interpolation between the k-points): 68 s on 16 vCPUs (AMD EPYC)."]}}